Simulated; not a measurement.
{"formula": "NaTl2MoF6", "space_group": "Fm-3m", "property": "dielectric response", "method": {"name": "r²SCAN+U (U = 2.7 eV on Mo) finite displacements for the vibrations and the Born charges, by forces and Berry phases, and HSE06 perturbation theory for the electronic permittivity, at 0 K, in its magnetic order", "program": "dft", "known_error": "In our tests of this method on magnetic insulators in which HSE06 gave a value, most of them with a U, the electronic permittivity was typically 5% from the measured one (12 crystals, whose mean errors reached 10%), and the static one typically 7% (15, many measured at room temperature, whose mean errors reached 21%), but no tested crystal had a moment on a 4d or 5d metal."}, "notes": ["Perturbation theory here doesn't take r²SCAN with spin, so the electronic permittivity is HSE06's, on the same structure.", "The indices and the reflectance, at normal incidence, hold well below the gap and above the vibrations, and the polarisability is by Clausius and Mossotti's relation.", "Tensors have x along a and y in the plane of a and b, and a Born tensor is that of the atom at its site's listed position, with a row for each direction of the field.", "The listed frequencies are harmonic, at Γ and transverse, with each degenerate set given once. Stability away from Γ wasn't calculated.", "The values leave out spin–orbit coupling.", "The remaining notes are on the crystal's structure and ground state.", "The gap in r²SCAN+U may be too narrow, but a U on Mo or W can also open a gap in a crystal that is really a metal.", "r²SCAN+U can choose the wrong magnetic order, or give one to a crystal that really has none."], "caution": "Some of these results are doubtful; see the notes after them.", "values": {"static_permittivity": 26.5, "electronic_permittivity": 2.85, "ionic_permittivity": 23.7, "refractive_index": 1.69, "principal_refractive_indices": [1.687, 1.687, 1.687], "birefringence": 0.0, "reflectance_below_the_gap": 0.065, "electronic_polarisability_Å3_per_formula_unit": 14.5, "static_permittivity_tensor": [[26.5, 0, 0], [0, 26.5, 0], [0, 0, 26.5]], "electronic_permittivity_tensor": [[2.85, 0, 0], [0, 2.85, 0], [0, 0, 2.85]], "born_charges_e": [{"site": "Na", "mean": 1.24}, {"site": "Tl", "mean": 1.78}, {"site": "Mo", "mean": 3.07}, {"site": "F", "mean": -1.31, "tensor": [[-1.58, 0, 0], [0, -1.17, 0], [0, 0, -1.17]]}], "infrared_active_frequencies_cm-1": [45, 184, 247, 469], "permittivity_that_each_adds": [21.2, 1.93, 0.02, 0.55], "other_optical_frequencies_cm-1": [9, 35, 135, 159, 446, 530], "highest_polar_longitudinal_frequency_cm-1": 520}, "structure": {"cell": {"a": 8.615}, "sites": [["Na", "4a", 0, 0, 0], ["Tl", "8c", 0.25, 0.25, 0.25], ["Mo", "4b", 0.5, 0.5, 0.5], ["F", "24e", 0.2605, 0, 0]], "relaxed_in": "r²SCAN+U (U = 2.7 eV on Mo)", "starting_structure": "a measured one from the Crystallography Open Database"}, "ground_state": {"method": "r²SCAN+U", "program": "dft", "energy_above_hull_meV_per_atom": 0, "magnetic_order": "ferromagnetic", "kind_of_order_is_decided_in_this_method": false}, "notes_on_the_results": {"notes": ["Of the 23.7 that the ions add to the mean permittivity, 21.2 comes from the vibration at 45 cm⁻¹ (kinetic energy 41% F, 35% Tl and 21% Mo) and 1.93 from that at 184 cm⁻¹ (60% F, 22% Na and 17% Mo). The polar vibrations' mean frequency, weighted by what each adds and taken over inverse squares, is 47 cm⁻¹.", "The lowest optical vibration's kinetic energy is 100% F, and the highest one's 100% F.", "The lowest frequency is too near zero to tell whether the crystal would distort, since for such a vibration a real one under 20 cm⁻¹ can't be told from an imaginary one.", "The structure's symmetry forbids piezoelectricity.", "For comparison, the crystal was relaxed again and calculated wholly in PBEsol, with a U of 4.38 eV on Mo. Its volume there is 0.2% smaller. Its gap on the k-mesh is then 2.74 eV. That gives a mean electronic permittivity of 3.11 and no firm static one, with the lowest vibration at 48i cm⁻¹. That relaxation, and any run in PBEsol with phonons or Berry phases, count in this record's times, but not in its values.", "The remaining notes are on the crystal's structure and ground state.", "The magnetic order is undecided, since the lowest states are too close to rank with confidence."]}, "run_times": {"this_property": ["r²SCAN+U finite-difference Γ-point phonons with their ground state (10 atoms, 4×4×4 k-mesh, spin-polarised): 37 s on 16 vCPUs (AMD EPYC).", "r²SCAN+U single point with Berry-phase polarisation, 7 runs (10 atoms, 4×4×4 k-mesh, spin-polarised): 9 to 16 s each on 4 vCPUs (AMD EPYC), summing to 88 s.", "HSE06 single point (10 atoms, 16 k-points, spin-polarised): 12 s on 16 vCPUs (Intel Xeon).", "HSE06 DFPT permittivity and Born charges with their ground state (10 atoms, 16 k-points, further k-points of its own for the field's response, spin-polarised): 77 s on 16 vCPUs (AMD EPYC).", "PBEsol+U single point (10 atoms, 4×4×4 k-mesh, spin-polarised): 5 s on 4 vCPUs (AMD EPYC).", "PBEsol+U relaxation, 2 runs (10 atoms, spin-polarised): 10 s (4×4×4 k-mesh, 6 steps) and 10 s (6×6×6 k-mesh, 2 steps) on 4 vCPUs (AMD EPYC).", "PBEsol+U single point with band energies, 3 runs (10 atoms, 6×6×6 k-mesh, spin-polarised): from 8 s to 10 s (both of those: bands at 11 k-points) on 4 vCPUs (AMD EPYC), summing to 28 s.", "PBEsol+U DFPT Γ-point phonons, permittivity and Born charges with their ground state (10 atoms, 5×5×5 k-mesh, further k-points of its own for the field's response, spin-polarised): 37 s on 16 vCPUs (AMD EPYC).", "Together these used 53 vCPU-minutes."]}}